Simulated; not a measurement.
{"formula": "Co(HCO2)2·2H2O", "space_group": "P2_1/c", "property": "a calculation that gave no result", "of": {"calculation": "magnetocrystalline anisotropy", "settings": {"functional": "r2SCAN", "self-consistent": false}}, "method": {"name": "magnetocrystalline anisotropy, for the crystal as relaxed in r²SCAN+U+rVV10 (U = 2.3 eV on Co)", "program": "dft"}, "notes": ["The remaining notes are on the crystal's structure and ground state.", "In our tests on oxides, the gap in r²SCAN with a U missed measured ones by 0.5 eV on average, and was about as often too wide as too narrow.", "r²SCAN+U+rVV10 can choose the wrong magnetic order, or give one to a crystal that really has none."], "structure": {"cell": {"a": 8.612, "b": 7.022, "c": 9.19, "beta": 97.24}, "sites": [["Co", "2a", 0, 0, 0], ["Co", "2d", 0.5, 0, 0.5], ["H", "4e", 0.036, 0.1563, 0.2759], ["H", "4e", 0.1699, 0.0347, 0.616], ["H", "4e", 0.2029, 0.0956, 0.2351], ["H", "4e", 0.2628, 0.6134, 0.446], ["H", "4e", 0.2886, 0.1054, 0.9802], ["H", "4e", 0.4139, 0.7345, 0.7402], ["C", "4e", 0.1722, 0.6078, 0.0664], ["C", "4e", 0.472, 0.2066, 0.2149], ["O", "4e", 0.0608, 0.7187, 0.0821], ["O", "4e", 0.0941, 0.1195, 0.1944], ["O", "4e", 0.2201, 0.0146, 0.9216], ["O", "4e", 0.2868, 0.6504, 0.9991], ["O", "4e", 0.4056, 0.0922, 0.2919], ["O", "4e", 0.4141, 0.2415, 0.5882]], "relaxed_in": "r²SCAN+U+rVV10 (U = 2.3 eV on Co)", "starting_structure": "a measured one from the Crystallography Open Database"}, "ground_state": {"method": "r²SCAN+U+rVV10", "program": "dft", "energy_above_hull_meV_per_atom": 82, "magnetic_order": "antiferromagnetic"}, "notes_on_the_results": {"notes": ["The anisotropy is not settled, since the spins' response to spin–orbit coupling comes out unstable. An unstable response may be the method's fault, or the calculated collinear order may be no minimum."]}, "run_times": {"this_calculation": ["r²SCAN single point with force-theorem magnetic anisotropy, stopped by an error, 3 runs (60 atoms, 16 k-points, spin-polarised): 2.3 to 8.0 min each on 16 vCPUs (AMD EPYC), summing to 13 min."]}}